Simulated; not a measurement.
{"title": "A matched pair for the selective deposition of HfO₂: HfCl₄, with EtOH as the inhibitor, on Cu(111) and on SiO₂", "precursor": "HfCl₄ [hafnium tetrachloride]", "inhibitor": "EtOH [ethanol]", "co-reactant": "H₂O [water]", "series": ["Selective deposition: HfCl₄ [hafnium tetrachloride], after EtOH [ethanol], on two surfaces. The first is each member in turn, and the second is amorphous SiO₂ with 4.1 OH per nm²", "Selective deposition: each precursor, after EtOH [ethanol], on two surfaces. The first is bare Cu(111), and the second is amorphous SiO₂ with 4.1 OH per nm²", "Selective deposition: HfCl₄ [hafnium tetrachloride], after each inhibitor, on two surfaces. The first is bare Cu(111), and the second is amorphous SiO₂ with 4.1 OH per nm²", "Selective deposition: HfCl₄ [hafnium tetrachloride], after EtOH [ethanol], on two surfaces. The first is bare Cu(111), and the second is each member in turn"], "method": "Plane-wave PAW DFT, on periodic slabs. Learned potentials quenched any glass and proposed the poses and paths, and r²SCAN+rVV10 refined the lowest, so it gives the structures, bond lengths and charges. The other functionals' energies are single points on those structures, with hybrids only where the slab has a gap. A lower pose or path may exist, and only a few sorts of first reaction were searched. On a layer those were up to three sorts at what is left of the surface, and one attack on the inhibitor.", "known_errors": "Such calculations failed our test of whether they predict a measured selectivity. A kinetic rule, which we fixed beforehand, turned their energies into a call of growth on one surface, on the other, or with no selectivity. It was right for 22 of 50 published cases (44%), where always saying “no selectivity” is right for 25. Of the 25 selective cases it got 6 and had 3 backwards, and it called 9 of the other 25 selective. Where all the functionals agreed it was right for 19 of 38. On 24 further cases it got 11, as does that same guess. This tests the slabs, the energies and that rule together, and says nothing of any one energy's accuracy. The simpler comparisons of rates that are given here weren't tested themselves, and neither they nor the methods' agreement should be read as a forecast of whether or where a film grows. Each surface is one small, ideal patch, which is taken to stay as it is. A rate is that of the most reactive site that was found, however scarce, so a face with few such sites can seem as reactive as one with many. Steps, grain boundaries, dirt, later reactions, the precursor's decomposition in the gas and the growth of nuclei are left out, so a ratio of first steps' rates isn't a film's selectivity. This method's transition states missed our check against measurements: r²SCAN+rVV10 put 18 of 19, mostly of small molecules on silicon and metals, lower against the gas than experiments do, and was off by 0.38 eV on average (76% of their mean size, or 3.7 decades in a rate at 250 °C), and rev-vdW-DF2 by 0.30 eV (59%). A second check judged r²SCAN+rVV10's mean errors by pass marks that we fixed beforehand. Its measurements are mostly of small molecules, and its desorptions mostly of weakly bound ones, near 200 K. The 55 free-energy barriers to desorption from metals were 22% off, mostly too high, which passes, but is no better than guessing one value for all (rev-vdW-DF2 was 30% off, mostly too low, and misses). Without Au and Ag r²SCAN+rVV10's error is 32%, which would miss. The 31 on bare oxides and graphite were 18% off, which passes (rev-vdW-DF2 was 29% off, and misses). The 20 prefactors of desorption were 1.5 decades off, mostly too high, which only just passes, but is no better than guessing one value for all. The 16 free-energy barriers to a first reaction on metals were 26% off, mostly too low, which misses (rev-vdW-DF2 was 26% off, mostly too low, and misses). The 14 free-energy barriers to a layer's decomposition on metals were 51% off, mostly too high, which misses, and is no better than guessing one value for all (rev-vdW-DF2 was 50% off, and misses). The worst was four times too high, in a perfect layer that left its fragments no free site, and 3 more layers gave no value. The 10 chances that a precursor reacts at a collision were 4.2 decades off, too high in 8, which misses, and is no better than guessing one value for all (rev-vdW-DF2 was 4.0 decades off, too high in 8, and misses). About half of those references are our estimates from the dose that saturates a face, whereas the calculation is for its best site. The 12 chances that H₂ or CH₄ reacts at a collision with a metal were 1.6 decades off, too high in 12, which passes (rev-vdW-DF2 was 1.0 decades off, too high in 10, and passes). The 43 full layers' densities were 27% off, which misses. On metals the outcome was right for 42 of 43 molecules that react on heating, and 18 of 27 that leave whole, which misses. Another 5 of its slowest cases hadn't ended. No rate was checked for a precursor of Mo, Ru or Hf, on a native oxide, or for any precursor on a layer. The SiO₂ slab isn't in its lowest form. The values here count from the slab as it was prepared, unless they say otherwise.", "definitions": "Energies are electronic ones, in eV, with no zero-point term. A binding energy, a top and a reaction energy count from the surface and the molecule apart, and are negative where they lie lower. A reaction's top is its highest saddle, or what stands in for one, and its products may lie higher still. Its barrier is that top above the whole molecule's bound state, as it's given. No barrier was searched between that state and the gas or a path's start, so the desorption barrier is taken as the binding's size. A reaction's values are those of the site where its path was followed, and its product may lie lower at another. A table of the fastest reaction's rates takes each method's own fastest at each temperature. But on a layer each reaction's way in from the gas was followed too, and gives the top where it's the harder step. A layer's loss counts from the intact layer, with any co-reactant apart. It's that of one of the better-held molecules, so a weaker one may go sooner, and the last ones later. A method that has no value for it is given r²SCAN+rVV10's in the fates. Those and the uptakes are a freshly dosed layer's, before any co-reactant. A star marks what is bound to the surface, and ·H a molecule or ligand that has taken up a hydrogen.", "rates": {"about": "Rates are by transition-state theory, from each named method's energies on r²SCAN+rVV10's structures, with a value for each temperature. The spread is the range of the methods' logarithms. rev-vdW-DF2 and optB88-vdW are close kin, so their agreement shows little. Gases are ideal, with their translation, rigid rotation, symmetry number and spin. Calculated vibrations are r²SCAN+rVV10's harmonic ones, of the whole molecule and of the surface's light atoms that it engages. A small imaginary one counts as real, and any under 50 cm⁻¹ is raised to that. Vibrations from the clean face are r²SCAN+rVV10's harmonic ones for the same sort of state without the inhibitor, so they leave out any entropy that crowding takes. Estimated vibrations come from a rule of ours, which turns a gas's rigid motions into soft vibrations and is fitted to calculated ones, so their prefactors are only typical ones. On 919 calculated states, most of them outside that fit, it misses the free energy's thermal part by 12% on average (about 13-fold in a rate at 280 °C), and by far more with bulky ligands, so it's shifted to match a like calculated state where there is one. Every site is taken to cover 0.2 nm², to match the calculated one, to ignore its neighbours and to trap each molecule that strikes it while it's empty. Desorption follows from that by detailed balance. “At once” marks a constant over kT/h, about 10¹³ s⁻¹, where this theory fails and no spread is given. A reaction's rate is how fast an unreacted site is converted for good, if that were its only reaction. A product can fall back until its by-product leaves, or until a further step uses it up, which is assumed to take a second. Only the time that a site spends unreacted is counted, so a rate can exceed that step's. A layer's group that leaves as a molecule counts as lost only once it's in the gas. An H atom that splits off an arriving molecule on a metal is assumed not to return. The rate includes the wait for a molecule, so it can't exceed the collisions, and methods that all reach that limit may still differ on the barrier. Tunnelling, other conformers and a weakly bound molecule's free gliding are left out, so the spread isn't the whole error. These are single steps on an ideal face, and not rates of growth.", "celsius": [150, 250, 350], "pressures_Pa": {"precursor": 10, "inhibitor": 100, "co-reactant": 100}}, "surfaces": {"Cu(111)": {"is": "bare Cu(111)", "work_function_eV": {"r²SCAN+rVV10": 4.93}}, "SiO₂": {"is": "amorphous SiO₂ with 4.1 OH per nm²", "note": "This is one patch of 1.5 nm² of one glass, whose sites differ from each other and from other patches'. It has strained small rings, and hollows about 5 Å deep.", "slab's_band_edges_from_the_vacuum_eV": {"r²SCAN+rVV10": {"highest_filled": -8.15, "lowest_empty": -1.93}, "HSE06-D3(BJ)": {"highest_filled": -9.09, "lowest_empty": -1.75}}}}, "precursor_on_the_clean_surfaces": {"Cu(111)": {"cell": "0.88 nm², 64 atoms before the gas, 4×4 k-points and 510 eV", "whole_molecule": {"held_by": "4 bonds between its Hf and the face's Cu and 3 bonds between its Cl and the face's Cu", "shortest_distances_Å": {"its Hf to the face's Cu": 2.51, "its Cl to the face's Cu": 2.43}, "its_most_stretched_bond": "Hf–Cl, by 8%", "bader_charge_of_the_bound_molecule_e": -0.3, "binding_energy_eV": {"r²SCAN+rVV10": -1.24, "rev-vdW-DF2": -0.72, "optB88-vdW": -0.78, "spread": "0.52 eV (42%)"}, "vibrations": "calculated", "desorption": {"log10_prefactor_per_second_at_250_C": 16.5, "log10_rate_constant_per_second": {"r²SCAN+rVV10": [3.0, 5.6, 7.4], "rev-vdW-DF2": [9.2, 10.6, 11.6], "optB88-vdW": [8.5, 10.1, 11.1], "spread": [6.2, 5.0, 4.2]}}}, "fastest_reaction_by_r²SCAN+rVV10_at_250_C": {"equation": "HfCl₄ → HfCl₃* + Cl*", "doubts": ["Some of these results are doubtful; see the notes after them."], "sort": "scission of its Hf–Cl bond", "lengths_at_its_top_Å": {"Hf–Cl, parting": 2.95}, "bader_charge_of_the_gas's_atoms_at_its_end_e": -0.21, "reaction_energy_eV": {"r²SCAN+rVV10": -1.19, "rev-vdW-DF2": -0.71, "optB88-vdW": -0.77, "spread": "0.48 eV (40%)"}, "vibrations": "calculated", "log10_prefactor_per_second_at_250_C": 12.8, "notes_on_the_results": {"doubts": ["By r²SCAN+rVV10 at 250 °C its product mostly falls back, so its rate rests on the assumed further step, and would be higher if that is quicker, as when its parts move apart on the metal or one of them desorbs."]}}}, "SiO₂": {"cell": "1.45 nm², 101 atoms before the gas, 1×1 k-points and 540 eV", "whole_molecule": {"held_by": "2 bonds between its Hf and the face's O and 2 hydrogen bonds between its Cl and the face's H", "shortest_distances_Å": {"its Hf to the face's O": 2.32, "its Cl to the face's H": 2.36}, "its_most_stretched_bond": "Hf–Cl, by 6%", "bader_charge_of_the_bound_molecule_e": -0.04, "binding_energy_eV": {"r²SCAN+rVV10": -1.32, "rev-vdW-DF2": -1.03, "optB88-vdW": -1.28, "HSE06-D3(BJ)": -1.36, "ωB97M-V": -1.44, "spread": "0.41 eV (31%)"}, "vibrations": "calculated", "desorption": {"log10_prefactor_per_second_at_250_C": 17.4, "log10_rate_constant_per_second": {"r²SCAN+rVV10": [3.0, 5.7, 7.6], "rev-vdW-DF2": [6.4, 8.5, 9.9], "optB88-vdW": [3.5, 6.2, 8.0], "HSE06-D3(BJ)": [2.5, 5.4, 7.3], "ωB97M-V": [1.6, 4.6, 6.7], "spread": [4.8, 3.9, 3.2]}}}, "fastest_reaction_by_r²SCAN+rVV10_at_250_C": {"equation": "O–H* + HfCl₄ → O–HfCl₃* + HCl", "sort": "exchange of its Cl with the face's O–H", "lengths_at_its_top_Å": {"O–H, parting": 1.39, "H–Cl, forming": 1.43, "Hf–O, forming": 2.1}, "reaction_energy_with_the_by_product_in_the_gas_eV": {"r²SCAN+rVV10": -0.56, "rev-vdW-DF2": -0.43, "optB88-vdW": -0.59, "HSE06-D3(BJ)": -0.66, "ωB97M-V": -0.67, "spread": "0.24 eV (43%)"}, "desorption_barrier_of_the_by_product_eV": {"r²SCAN+rVV10": 0.5, "rev-vdW-DF2": 0.4, "optB88-vdW": 0.49, "HSE06-D3(BJ)": 0.43, "ωB97M-V": 0.49, "spread": "0.10 eV (20%)"}, "vibrations": "calculated", "log10_prefactor_per_second_at_250_C": 12.5}}}, "inhibitor_on_the_clean_surfaces": {"Cu(111)": {"cell": "0.88 nm², 64 atoms before the gas, 4×4 k-points and 540 eV", "whole_molecule": {"held_by": "1 bond between its O and the face's Cu", "shortest_distances_Å": {"its O to the face's Cu": 2.19}, "bader_charge_of_the_bound_molecule_e": 0.0, "binding_energy_eV": {"r²SCAN+rVV10": -0.65, "rev-vdW-DF2": -0.46, "optB88-vdW": -0.53, "spread": "0.19 eV (29%)"}, "vibrations": "calculated", "desorption": {"log10_prefactor_per_second_at_250_C": 15.9, "log10_rate_constant_per_second": {"r²SCAN+rVV10": [9.3, 10.6, 11.4], "rev-vdW-DF2": [11.5, 12.3, 12.9], "optB88-vdW": [10.6, 11.7, 12.3], "spread": [2.2, 1.7, 1.5]}}}, "fastest_reaction_by_r²SCAN+rVV10_at_250_C": {"equation": "EtOH → OEt* + H*, by O–H scission", "doubts": ["Some of these results are doubtful; see the notes after them."], "sort": "scission of its O–H bond", "lengths_at_its_top_Å": {"O–H, parting": 1.39}, "bader_charge_of_the_gas's_atoms_at_its_end_e": -0.89, "vibrations": "calculated", "log10_prefactor_per_second_at_250_C": 12.9, "notes_on_the_results": {"doubts": ["By r²SCAN+rVV10 at 250 °C its H could return within a second, so its rate holds only if that H is carried off.", "Its reaction energy is that of a lower form of the product, to which no way was calculated."]}}, "other_reactions": [{"equation": "EtOH → C₂H₅O* + H*, by C–H scission", "doubts": ["Some of these results are doubtful; see the notes after them."], "notes_on_the_results": {"doubts": ["Its reaction energy is that of a lower form of the product, to which no way was calculated."]}}]}, "SiO₂": {"cell": "1.45 nm², 101 atoms before the gas, 1×1 k-points and 540 eV", "whole_molecule": {"held_by": "1 hydrogen bond between its O and the face's H and 1 hydrogen bond between its H and the face's O", "shortest_distances_Å": {"its O to the face's H": 1.59, "its H to the face's O": 1.91}, "bader_charge_of_the_bound_molecule_e": 0.04, "binding_energy_eV": {"r²SCAN+rVV10": -1.0, "rev-vdW-DF2": -0.98, "optB88-vdW": -1.11, "HSE06-D3(BJ)": -1.01, "ωB97M-V": -0.96, "spread": "0.15 eV (15%)"}, "vibrations": "calculated", "desorption": {"log10_prefactor_per_second_at_250_C": 17.0, "log10_rate_constant_per_second": {"r²SCAN+rVV10": [6.3, 8.3, 9.7], "rev-vdW-DF2": [6.5, 8.5, 9.9], "optB88-vdW": [5.0, 7.3, 8.8], "HSE06-D3(BJ)": [6.1, 8.2, 9.6], "ωB97M-V": [6.7, 8.7, 10.0], "spread": [1.7, 1.4, 1.2]}}}, "fastest_reaction_by_r²SCAN+rVV10_at_250_C": {"equation": "OH* + EtOH → OEt* + H₂O", "doubts": ["Some of these results are doubtful; see the notes after them."], "sort": "condensation of its O–H with the face's O–H group", "lengths_at_its_top_Å": {"O–H, parting": 1.16, "Si–O, forming": 1.79, "H–O, forming": 1.18}, "reaction_energy_with_the_by_product_in_the_gas_eV": {"r²SCAN+rVV10": -0.16, "rev-vdW-DF2": -0.16, "optB88-vdW": -0.21, "HSE06-D3(BJ)": -0.16, "ωB97M-V": -0.19, "spread": "0.05 eV (31%)"}, "desorption_barrier_of_the_by_product_eV": "The products lie under 0.1 eV higher apart than where the path ended, which may be a strained state.", "vibrations": "calculated", "log10_prefactor_per_second_at_250_C": 11.5, "notes_on_the_results": {"doubts": ["A stretch of its way has no located saddle, and a higher one may lie there.", "One of its bonds parts where no saddle was located, so its saddle is that of another stage."]}}, "other_reactions": [{"equation": "EtOH → OEt* + H*, by O–H scission, opening one of the face's Si–O bonds", "notes_on_the_results": {"doubts": ["At 250 °C its product mostly falls back.", "A path with a saddle 0.37 eV lower was passed over, for its poorer product or its other stages."]}}]}}, "inhibitor_layers": {"Cu(111)": {"form": "a layer of C₂H₅O from EtOH, held by O–Cu bonds (EtOH → C₂H₅O* + ½ H₂)", "molecules_in_the_cell": 7, "molecules_per_nm2": 4.7, "height_Å": 4.3, "bonds_to_the_face": {"O–Cu": {"for_each_molecule": 3.0, "mean_Å": 2.03}}, "share_of_the_face_hidden_from_above": 0.85, "widest_opening_from_above_Å": 1.5, "widest_opening_with_one_missing_Å": 2.9, "energy_of_adding_the_first_eV": {"r²SCAN+rVV10": -0.61, "rev-vdW-DF2": -0.32, "optB88-vdW": -0.41, "spread": "0.29 eV (48%)"}, "loss_by_heat": {"equation": "C₂H₅O* → C₂H₄O + H*", "reaction_energy_with_the_by_product_in_the_gas_eV": {"r²SCAN+rVV10": 1.18, "rev-vdW-DF2": 0.93, "optB88-vdW": 1.08, "spread": "0.25 eV (21%)"}, "vibrations": "calculated", "log10_rate_per_molecule_per_second": {"r²SCAN+rVV10": [2.8, 4.9, 6.3], "rev-vdW-DF2": [3.7, 5.6, 6.9], "optB88-vdW": [3.3, 5.3, 6.6], "spread": [0.9, 0.7, 0.6]}}, "loss_by_H₂O": {"equation": "C₂H₅O* + H₂O → EtOH + OH*", "doubts": ["Some of these results are doubtful; see the notes after them."], "reaction_energy_with_the_by_product_in_the_gas_eV": {"r²SCAN+rVV10": 0.48, "rev-vdW-DF2": 0.4, "optB88-vdW": 0.47, "spread": "0.08 eV (17%)"}, "vibrations": "calculated", "log10_rate_per_molecule_per_second": {"r²SCAN+rVV10": [1.3, 2.4, 2.9], "rev-vdW-DF2": [2.3, 3.0, 3.1], "optB88-vdW": [1.5, 2.5, 3.1], "spread": [1.0, 0.6, 0.2]}, "notes_on_the_results": {"doubts": ["This is of H₂O's binding. The face has rearranged under the bound molecule, in that 2 of its Cu–O bonds parted. The binding includes that, and no barrier to it was searched for."]}}}, "SiO₂": {"form": "a layer of C₂H₅O from EtOH, held by O–Si bonds, in place of some of the face's OH (EtOH + OH* → C₂H₅O* + H₂O)", "molecules_in_the_cell": 5, "molecules_per_nm2": 3.4, "height_Å": 2.1, "bonds_to_the_face": {"O–Si": {"for_each_molecule": 1.0, "mean_Å": 1.61}}, "hydrogen_bonds": {"the face's O–H to its O": {"for_each_molecule": 0.2, "mean_Å": 2.04}}, "share_of_the_face_hidden_from_above": 0.62, "widest_opening_from_above_Å": 4.2, "widest_opening_with_one_missing_Å": 4.8, "face's_protons_left_in_the_cell": {"O–H": 1}, "energy_of_adding_the_first_eV": {"r²SCAN+rVV10": -0.2, "rev-vdW-DF2": -0.21, "optB88-vdW": -0.29, "HSE06-D3(BJ)": -0.23, "ωB97M-V": -0.24, "spread": "0.09 eV (45%)"}, "loss_by_heat": {"equation": "C₂H₅O* + H* → EtOH", "doubts": ["Some of these results are doubtful; see the notes after them."], "reaction_energy_with_the_by_product_in_the_gas_eV": {"r²SCAN+rVV10": 2.22, "rev-vdW-DF2": 2.04, "optB88-vdW": 2.22, "HSE06-D3(BJ)": 2.13, "ωB97M-V": 2.23, "spread": "0.19 eV (9%)"}, "vibrations": "calculated", "log10_rate_per_molecule_per_second": {"r²SCAN+rVV10": [-8.2, -3.4, -0.4], "rev-vdW-DF2": [-6.0, -1.8, 0.8], "optB88-vdW": [-8.2, -3.4, -0.2], "HSE06-D3(BJ)": [-7.1, -2.7, 0.0], "ωB97M-V": [-8.3, -3.6, -0.7], "spread": [2.3, 1.8, 1.5]}, "notes_on_the_results": {"doubts": ["Another proposed path, which might be lower, came to nothing in DFT.", "The step C₂H₅O* + H* → EtOH uses up a cell's 1 remaining acidic H, so by itself it can take at most 1 of its 5 molecules, and only thins the layer."]}}, "loss_by_H₂O": {"equation": "C₂H₅O* + H₂O → EtOH + OH*", "doubts": ["Some of these results are doubtful; see the notes after them."], "reaction_energy_with_the_by_product_in_the_gas_eV": {"r²SCAN+rVV10": 0.12, "rev-vdW-DF2": 0.15, "optB88-vdW": 0.23, "HSE06-D3(BJ)": 0.16, "ωB97M-V": 0.18, "spread": "0.11 eV (92%)"}, "vibrations": "calculated", "log10_rate_per_molecule_per_second": {"r²SCAN+rVV10": [-9.5, -7.3, -5.9], "rev-vdW-DF2": [-9.6, -7.4, -5.9], "optB88-vdW": [-9.4, -7.3, -5.8], "HSE06-D3(BJ)": [-11.0, -8.6, -6.9], "ωB97M-V": [-10.9, -8.4, -6.8], "spread": [1.6, 1.3, 1.1]}, "notes_on_the_results": {"doubts": ["Another proposed path, which might be lower, came to nothing in DFT."]}}, "notes_on_the_results": {"doubts": ["By r²SCAN+rVV10 this form wouldn't be taken up in 100 s at 100 Pa and then stay for a second, between 100 and 300 °C, so the layer may not form."]}}}, "precursor_on_a_full_layer": {"Cu(111)": {"note": "These take the layer as given, though r²SCAN+rVV10 doesn't show it to stay at 150 or 250 or 350 °C.", "cell": "1.48 nm², with 164 atoms in the slab and its layer, 2×2 k-points and a cutoff of 540 eV", "whole_molecule": {"held_by": "no bond or hydrogen bond, going by distances", "shortest_distances_Å": {"its Hf to an inhibitor's H": 3.22}, "height_of_its_Hf_above_the_undisturbed_layer's_highest_heavy_atom_Å": 3.3, "bader_charge_of_the_bound_molecule_e": 0.0, "binding_energy_eV": {"r²SCAN+rVV10": -0.37, "rev-vdW-DF2": -0.31, "optB88-vdW": -0.48, "spread": "0.17 eV (46%)"}, "vibrations": "estimated", "desorption": {"log10_rate_constant_per_second": {"r²SCAN+rVV10": ["at once", "at once", "at once"], "rev-vdW-DF2": ["at once", "at once", "at once"], "optB88-vdW": [12.1, 12.9, "at once"]}}}}, "SiO₂": "It wasn't calculated, since this layer isn't shown to stay at any of these temperatures, by any of the methods."}, "precursor_on_a_layer_with_one_molecule_missing": {"Cu(111)": {"note": "These take the layer as given, though r²SCAN+rVV10 doesn't show it to stay at 150 or 250 or 350 °C.", "cell": "1.48 nm², with 156 atoms in the slab and its layer, 2×2 k-points and a cutoff of 540 eV", "doubts": ["Some of these results are doubtful; see the notes after them."], "not_searched": ["No further reaction was searched, since in the learned potential the precursor reacts freely with the face itself."], "whole_molecule": {"held_by": "bonding of its Hf to an inhibitor's O, bonding of its Hf to the face's Cu and bonding of its Cl to the face's Cu", "shortest_distances_Å": {"its Cl to the face's Cu": 2.37, "its Hf to the face's Cu": 2.85, "its Hf to an inhibitor's O": 1.89}, "height_of_its_Hf_above_the_undisturbed_layer's_highest_heavy_atom_Å": -0.5, "bader_charge_of_the_bound_molecule_e": -0.17, "binding_energy_eV": {"r²SCAN+rVV10": -2.54, "rev-vdW-DF2": -2.11, "optB88-vdW": -2.31, "spread": "0.43 eV (17%)"}, "vibrations": "estimated", "desorption": {"log10_prefactor_per_second_at_250_C": 16.8, "log10_rate_constant_per_second": {"r²SCAN+rVV10": [-12.6, -7.0, -3.2], "rev-vdW-DF2": [-7.6, -2.9, 0.3], "optB88-vdW": [-9.9, -4.8, -1.3], "spread": [5.0, 4.1, 3.5]}}}, "fastest_reaction_by_r²SCAN+rVV10_at_250_C": {"equation": "HfCl₄ → HfCl₃* + Cl*", "doubts": ["Some of these results are doubtful; see the notes after them."], "sort": "scission of its Hf–Cl bond", "lengths_at_its_top_Å": {"Hf–Cl, parting": 3.41}, "reaction_energy_eV": {"r²SCAN+rVV10": -2.28, "rev-vdW-DF2": -1.78, "optB88-vdW": -1.95, "spread": "0.50 eV (22%)"}, "vibrations": "from the clean face and estimated", "log10_prefactor_per_second_at_250_C": 13.1, "notes_on_the_results": {"doubts": ["By r²SCAN+rVV10 at 250 °C its product mostly falls back, so its rate rests on the assumed further step, and would be higher if that is quicker, as when its parts move apart on the metal or one of them desorbs.", "The search moved inhibitors by up to 1.6 Å across the face, and the energies include that. No barrier to those moves was calculated, so the layer may block more than this shows."]}}, "notes_on_the_results": {"doubts": ["The search moved inhibitors by up to 1.5 Å across the face, and the energies include that. No barrier to those moves was calculated, so the layer may block more than this shows.", "Other bonds changed too, or an inhibitor was pushed up, and the energies include that."]}}, "SiO₂": "It wasn't calculated, since this layer isn't shown to stay at any of these temperatures, by any of the methods."}, "comparison": {"about": "These are calculated steps on ideal slabs, and no forecast of whether or where a film grows, even where the methods agree. A rule that we built on such steps called 22 of 50 published cases of selective deposition rightly (44%), where always saying “no selectivity” gets 25. What follows comes from the same states as the rates above. The precursor's uptake is how often an empty site gains it for at least a second. Where the bound molecule stays that long, every collision is assumed to count, less any that a calculated saddle before that state turns back. Otherwise it's the collisions times the chance of its likeliest reaction that leaves its central atom there. It has a range where a product can fall back or carry that atom off, or where the whole molecule, if it ignored its neighbours, would fill most sites but leaves within a second, as the further step that uses that state up takes a second or no time. Where r²SCAN+rVV10 has a by-product leave within that second, its calculated exit is the further step, and gives no range. By our own criterion the inhibitor stays where a lone molecule takes the layer's form within 100 s at 100 Pa, and then can't return to the gas within a second. A form that loses an H to a metal, or an acidic one to a bare metallic nitride's N or a metal's adsorbed O (whose hop to the metal is assumed), stays instead unless it's over 0.2 eV uphill in free energy, with that H adsorbed or gone as H₂ at 0.1 Pa, and always where we lack the H's energy. The layer is then taken to be complete, unless heat removes one of its molecules, or takes one over the top of a scission on a metal (other than a β hydrogen's), within a second, which may only thin it, and the precursor then has no rate. Nor has it where a form that wouldn't last crosses such a top, or loses one of two fragments other than H, sooner than it returns to the gas. Otherwise, where no form stays the surface is taken to be clean, though a few molecules may still break there, and where only another form does, whose layer wasn't calculated, the precursor has no rate. A layer is full by our own cut-off on what a further molecule gains, and a missing molecule's site is as it was before the inhibitor came. Further bonds, cross-links and reactions of a molecule's leftover ligands are left out, and only a few sorts of loss were searched. A form that has given off a by-product is assumed not to return, though on a hydroxylated oxide it might, by taking a neighbouring OH's proton.", "the_inhibitor's_fate": {"Cu(111)": {"r²SCAN+rVV10": ["reacts too slowly to stay", "thins or decomposes", "thins or decomposes"], "rev-vdW-DF2": ["reacts too slowly to stay", "doesn't stay", "doesn't stay"], "optB88-vdW": ["reacts too slowly to stay", "reacts too slowly to stay", "doesn't stay"]}, "SiO₂": {"r²SCAN+rVV10": ["reacts too slowly to stay", "reacts too slowly to stay", "reacts too slowly to stay"], "rev-vdW-DF2": ["reacts too slowly to stay", "reacts too slowly to stay", "reacts too slowly to stay"], "optB88-vdW": ["reacts too slowly to stay", "reacts too slowly to stay", "reacts too slowly to stay"], "HSE06-D3(BJ)": ["reacts too slowly to stay", "reacts too slowly to stay", "reacts too slowly to stay"], "ωB97M-V": ["reacts too slowly to stay", "reacts too slowly to stay", "reacts too slowly to stay"]}}, "log10_of_the_precursor's_uptake_on_Cu(111)_over_that_on_SiO₂": {"without the inhibitor": {"r²SCAN+rVV10": ["-3.0 to 0.0", "-5.5 to 0.0", "-7.1 to 0.0"], "rev-vdW-DF2": ["-8.7 to 0.1", "-9.8 to 0.4", "-10.1 to 0.9"], "optB88-vdW": ["-8.1 to 0.0", "-9.6 to 0.0", "-10.5 to 0.0"], "spread": [5.7, 4.3, 3.4]}}, "at_250_C": {"the inhibitor": "By r²SCAN+rVV10, on Cu(111) the inhibitor thins or decomposes, and on SiO₂ it reacts too slowly to stay. On Cu(111) the layer's form lasts only if the H that it loses is carried off. On Cu(111) heat removes a better-held molecule of the layer in about 10^-5 s (C₂H₅O* → C₂H₄O + H*, +1.2 eV). What that leaves can differ from the calculated gap. On Cu(111) H₂O removes a better-held molecule of the layer in about 10^-2 s (C₂H₅O* + H₂O → EtOH + OH*, +0.5 eV). What that leaves can differ from the calculated gap. On SiO₂ the inhibitor would react in about 10^2.5 s, so a longer dose or a slightly lower barrier would leave some of it. By rev-vdW-DF2, on Cu(111) it doesn't stay. By optB88-vdW, on Cu(111) it reacts too slowly to stay.", "without the inhibitor": "By r²SCAN+rVV10, on Cu(111) the precursor is taken up by reacting (HfCl₄ → HfCl₃* + Cl*), at about 10^-1 s⁻¹, or at about 10^4 s⁻¹ if that product, which can fall back, is used up at once. On SiO₂ the precursor is taken up by reacting (O–H* + HfCl₄ → O–HfCl₃* + HCl), at about 10^4 s⁻¹. Its calculated uptake is left undecided between the two by all 3 methods."}}, "run_times": {"about": "Measured hours of all the calculations that this pair draws on, most of which other records share. A card is a GPU.", "programs": ["dft", "dft", "PET-MAD-S 1.6.0", "dft-python", "simple-dftd3 1.7"], "r²SCAN+rVV10": {"core_hours": 956.62}, "rev-vdW-DF2": {"core_hours": 186.07}, "optB88-vdW": {"core_hours": 176.0}, "HSE06-D3(BJ)": {"core_hours": 0.42, "card_hours": 0.12}, "ωB97M-V": {"core_hours": 1.17, "card_hours": 0.24}, "searches, and other runs": {"core_hours": 837.78, "card_hours": 0.24}}}